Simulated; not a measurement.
{"material": "amorphous SiO₂/largely crystalline HfO₂ with an oxide layer of 75% Mo and 25% Tc", "family": "dipole layers between amorphous silica and largely crystalline hafnia", "design": {"dopant": "Tc", "codopant": "Mo", "share": 75}, "added_cations_1e14_per_cm2": {"Mo": 5.44, "Tc": 1.81}, "method": "Learned potentials made this structure. NEP89 quenched the two films, and PET-MAD relaxed them, and then, with every mass set to 25 u, melted the middle of the stack at 5000 K, held it at 3200 K for 4.5 ps, cooled it to 1400 K in 9 ps and then to 100 K, and relaxed it. r²SCAN at 500 eV (PAW, Γ point, dipole correction) then relaxed it for up to 12 steps, towards 0.12 eV/Å. Atoms tagged 0 stayed where the potentials put them, and those tagged 2 moved as one body. The undoped stacks' and crystalline oxides' values were calculated beforehand in the DFT code, with the same PAW files. A threshold shift is the vacuum step of a blank, which is the same stack with a layer of HfO₂, less this stack's. In trials with Tc alone, no chain of bonds joined the silica to the hafnia in 8 of 11 cells. The shift of such a cell is that of two separate faces with the oxide between them, and not of a bonded gate stack.", "check_against_measurements": "This method missed its check: for six elements, differences between mean shifts were 0.32 V off, where 0.25 was allowed and predicting no change gives 0.44. That supports a large change's direction, and not its size. The other quantities are unchecked. No measured shift was compared for Mo. No measured shift was compared for Tc.", "limits": "There is no silicon channel, gate metal or fixed charge, and the layer was put at the interface by hand. The potentials have no explicit long-range electrostatics. PET-MAD's energies favour large dipoles more than r²SCAN's do, so it probably exaggerates differences between layers. The slab's free faces can set its gap. The melt's height is fixed by an assumed volume for each oxide, which the added thickness mostly repeats.", "note": "This is one small glass. Its step scatters from glass to glass by 0.6 to 1.2 V, depending on the layer, so only the mean of many is a prediction. A state's shares are as the DFT code divides it among the atoms, and another division would give other shares.", "zero_of_the_shifts": "The blank only adds HfO₂ to HfO₂, which should shift nothing, yet its vacuum step lies 0.26 ± 0.05 V from that of the stack with no layer, for an unknown cause. So the zero of these shifts is unsure by about that much, and those from the blank were mostly more negative than the measured ones.", "r2SCAN": {"vacuum_step_hafnia_less_silica_eV": -0.344, "slab_gap_eV": 0.843, "highest_filled_state_shares": {"Si": 0.0, "O": 0.94, "Hf": 0.05, "Mo": 0.0, "Tc": 0.0}, "lowest_empty_state_shares": {"Si": 0.01, "O": 0.48, "Hf": 0.0, "Mo": 0.04, "Tc": 0.46}, "threshold_shift_V": -0.923, "largest_force_left_eV_per_angstrom": 0.079, "dopants": {"Mo": {"effective_coordination_number": 3.93, "oxygen_bond_angstrom": 1.79, "share_of_its_oxygens_on_Si": 0.12, "share_of_its_oxygens_on_Hf": 0.54}, "Tc": {"effective_coordination_number": 4.03, "oxygen_bond_angstrom": 1.731, "share_of_its_oxygens_on_Si": 0.33, "share_of_its_oxygens_on_Hf": 0.11}}, "Si_O_Si_bridges": 44, "oxygens_on_one_Si": 8, "O_O_bonds": 0}, "structure_from_the_learned_potentials": {"cell_angstrom": [10.5, 10.5, 31.0], "elements": "Si O Si O O O O O O Si O O Si O O O Si O O O Si O O O Si O O O O O Si O Si Si Si Si Si Si O O O O O Si Si O O O Si O O Si O Si Si O O Si O Si O O O O Si O O O O O Si O O O O Hf O O O O Hf O O Hf O Hf Hf O O O O O Hf O Hf O Hf O Hf Hf Hf O Hf O Hf O Hf O Hf O O Hf O O Hf O Hf O O O O O O Hf Hf Hf Hf O O O O Hf O O O O O O O O O Hf O O O O Mo O Mo O O O Tc O O O O O O O O O Mo Mo O O O O O Mo O Mo O O O O Tc", "tags": "110101100111101110000000111110101111000111001001001010011001101110010001122221121222121211112112111212122211222112112211121112211222222211112212111111111111111111111111111111111", "positions_angstrom": [[8.149, 2.92, 11.717], [8.077, 2.183, 13.147], [9.562, 9.841, 6.414], [7.44, 9.668, 10.459], [8.583, 8.67, 5.806], [9.706, 3.328, 11.502], [0.352, 9.889, 10.934], [3.155, 3.699, 7.969], [9.185, 4.072, 5.709], [3.042, 5.018, 11.407], [2.864, 10.214, 10.265], [2.324, 4.654, 14.937], [7.876, 8.356, 9.545], [2.905, 9.26, 7.701], [4.372, 8.066, 9.711], [5.715, 3.589, 9.663], [2.984, 8.863, 9.299], [1.441, 1.63, 7.404], [7.373, 2.01, 5.888], [2.531, 6.176, 7.419], [7.741, 3.559, 6.34], [5.068, 5.57, 7.699], [2.299, 7.861, 5.478], [6.284, 1.317, 8.16], [1.727, 0.106, 11.354], [1.072, 2.906, 9.601], [9.477, 8.201, 9.451], [5.223, 5.919, 11.146], [8.336, 8.639, 12.655], [8.574, 0.166, 7.431], [7.028, 9.381, 12.058], [7.752, 3.458, 7.996], [5.599, 2.337, 16.608], [6.853, 2.593, 9.048], [5.614, 4.343, 11.113], [7.293, 1.153, 14.117], [7.122, 0.737, 6.904], [2.515, 6.272, 5.801], [0.587, 4.054, 7.424], [1.419, 1.673, 11.687], [4.186, 3.863, 11.747], [3.153, 5.422, 9.818], [2.121, 0.061, 5.5], [1.067, 1.28, 5.836], [5.507, 7.444, 10.754], [4.037, 5.784, 5.324], [10.129, 0.573, 5.501], [1.652, 7.995, 9.701], [3.575, 5.255, 8.253], [0.416, 9.106, 6.926], [7.042, 4.125, 11.847], [7.108, 8.424, 6.505], [2.263, 2.832, 20.584], [5.492, 5.781, 6.138], [1.964, 9.177, 6.375], [5.66, 8.48, 11.995], [6.628, 0.123, 13.023], [1.657, 3.068, 8.141], [7.347, 8.009, 8.064], [0.757, 3.084, 11.149], [7.048, 7.184, 10.281], [6.373, 9.893, 6.345], [10.467, 7.407, 11.72], [1.608, 4.305, 11.711], [0.242, 8.336, 10.435], [0.985, 2.749, 5.126], [1.237, 5.369, 5.253], [7.716, 2.116, 10.354], [6.233, 7.219, 5.872], [6.572, 4.59, 5.812], [0.334, 4.105, 5.824], [0.762, 0.761, 19.189], [4.561, 6.124, 14.475], [2.35, 8.153, 24.053], [0.587, 3.22, 25.868], [4.098, 7.039, 24.34], [5.844, 5.633, 23.854], [0.641, 1.451, 22.193], [5.987, 0.787, 19.965], [7.603, 0.413, 25.805], [5.568, 0.141, 21.859], [4.094, 3.224, 25.866], [0.593, 0.411, 25.811], [4.092, 1.788, 24.342], [9.302, 9.346, 17.703], [0.598, 7.036, 24.346], [7.025, 2.48, 19.706], [7.59, 3.222, 25.864], [0.174, 4.289, 21.895], [3.953, 8.224, 19.377], [2.515, 5.445, 20.461], [4.185, 4.168, 22.251], [9.341, 4.372, 25.441], [4.679, 6.669, 17.233], [2.778, 7.877, 21.012], [2.337, 0.376, 23.856], [9.323, 0.78, 21.673], [6.699, 10.468, 17.275], [5.626, 5.372, 21.822], [2.34, 4.371, 25.442], [0.208, 9.118, 19.322], [5.842, 2.904, 24.046], [5.08, 9.909, 18.562], [4.091, 5.663, 25.808], [0.588, 1.786, 24.339], [4.105, 8.472, 25.868], [9.665, 5.914, 21.75], [6.718, 3.993, 20.821], [5.844, 4.373, 25.436], [7.598, 8.472, 25.866], [5.849, 8.156, 24.045], [2.779, 7.728, 17.722], [9.185, 9.7, 20.608], [9.342, 5.632, 23.861], [2.217, 4.247, 22.038], [0.682, 7.018, 22.219], [9.352, 9.624, 25.437], [9.352, 8.154, 24.053], [1.447, 9.35, 17.677], [8.561, 6.318, 13.862], [9.023, 2.075, 19.968], [0.603, 8.469, 25.874], [2.107, 10.228, 12.92], [2.458, 0.748, 21.286], [2.495, 0.605, 17.673], [7.594, 1.788, 24.335], [5.851, 9.621, 25.436], [6.78, 8.7, 18.993], [3.886, 9.571, 21.666], [5.846, 0.379, 23.854], [7.59, 5.665, 25.813], [7.598, 7.039, 24.341], [4.095, 0.413, 25.81], [2.34, 2.9, 24.056], [9.347, 0.379, 23.85], [2.335, 5.628, 23.858], [8.384, 0.345, 15.04], [7.479, 1.414, 22.151], [6.115, 6.558, 20.165], [0.391, 2.054, 14.035], [0.592, 5.661, 25.818], [2.35, 9.622, 25.442], [4.292, 3.91, 18.945], [9.341, 2.906, 24.048], [2.466, 7.392, 15.628], [2.39, 5.528, 17.839], [2.629, 4.208, 18.984], [6.977, 5.616, 15.963], [5.299, 5.554, 16.006], [1.992, 0.6, 15.61], [3.42, 0.426, 19.438], [6.248, 1.829, 15.158], [1.855, 1.242, 14.016], [3.832, 9.445, 17.125], [4.117, 1.523, 22.239], [3.114, 2.314, 13.841], [9.969, 8.591, 14.694], [9.67, 2.317, 17.227], [4.457, 1.366, 17.22], [2.955, 6.283, 12.433], [1.436, 9.478, 20.993], [7.408, 8.244, 15.864], [2.458, 6.197, 14.297], [8.054, 9.67, 16.472], [1.894, 2.653, 17.946], [1.443, 7.523, 19.352], [7.655, 6.536, 22.199], [0.188, 4.183, 19.051], [6.683, 2.698, 17.779], [10.486, 2.489, 18.691], [9.052, 7.124, 20.069], [7.349, 7.8, 20.405], [4.864, 3.762, 16.212], [4.14, 6.891, 22.203], [0.668, 6.472, 13.889], [6.792, 8.979, 21.65], [9.649, 7.496, 13.443]]}, "structure_after_r2SCAN": {"cell_angstrom": [10.5, 10.5, 31.0], "elements": "Si O Si O O O O O O Si O O Si O O O Si O O O Si O O O Si O O O O O Si O Si Si Si Si Si Si O O O O O Si Si O O O Si O O Si O Si Si O O Si O Si O O O O Si O O O O O Si O O O O Hf O O O O Hf O O Hf O Hf Hf O O O O O Hf O Hf O Hf O Hf Hf Hf O Hf O Hf O Hf O Hf O O Hf O O Hf O Hf O O O O O O Hf Hf Hf Hf O O O O Hf O O O O O O O O O Hf O O O O Mo O Mo O O O Tc O O O O O O O O O Mo Mo O O O O O Mo O Mo O O O O Tc", "tags": "110101100111101110000000111110101111000111001001001010011001101110010001122221121222121211112112111212122211222112112211121112211222222211112212111111111111111111111111111111111", "positions_angstrom": [[8.202, 2.738, 11.739], [8.262, 1.883, 13.098], [9.562, 9.841, 6.414], [7.563, 9.48, 10.499], [8.583, 8.67, 5.806], [9.734, 3.237, 11.513], [0.374, 9.769, 10.866], [3.155, 3.699, 7.969], [9.185, 4.072, 5.709], [3.07, 4.904, 11.372], [2.903, 10.143, 10.247], [2.319, 4.264, 14.85], [7.94, 8.201, 9.54], [2.905, 9.26, 7.701], [4.418, 7.974, 9.699], [5.76, 3.515, 9.688], [3.038, 8.799, 9.283], [1.441, 1.63, 7.404], [7.373, 2.01, 5.888], [2.531, 6.176, 7.419], [7.741, 3.559, 6.34], [5.068, 5.57, 7.699], [2.299, 7.861, 5.478], [6.284, 1.317, 8.16], [1.731, 0.013, 11.309], [1.081, 2.88, 9.596], [9.534, 7.998, 9.43], [5.284, 5.776, 11.151], [8.474, 8.318, 12.633], [8.574, 0.166, 7.431], [7.18, 9.117, 12.088], [7.752, 3.458, 7.996], [5.987, 1.878, 16.689], [6.899, 2.554, 9.055], [5.645, 4.196, 11.164], [7.58, 0.818, 14.124], [7.122, 0.737, 6.904], [2.515, 6.272, 5.801], [0.587, 4.054, 7.424], [1.426, 1.566, 11.659], [4.181, 3.729, 11.713], [3.17, 5.397, 9.817], [2.121, 0.061, 5.5], [1.067, 1.28, 5.836], [5.562, 7.296, 10.719], [4.037, 5.784, 5.324], [10.129, 0.573, 5.501], [1.718, 7.909, 9.642], [3.575, 5.255, 8.253], [0.416, 9.106, 6.926], [7.025, 3.87, 11.952], [7.108, 8.424, 6.505], [2.698, 2.234, 20.523], [5.492, 5.781, 6.138], [1.964, 9.177, 6.375], [5.771, 8.281, 11.984], [6.806, -0.16, 13.067], [1.657, 3.068, 8.141], [7.347, 8.009, 8.064], [0.78, 2.99, 11.152], [7.081, 7.002, 10.196], [6.373, 9.893, 6.345], [10.656, 7.246, 11.674], [1.636, 4.213, 11.709], [0.31, 8.205, 10.391], [0.985, 2.749, 5.126], [1.237, 5.369, 5.253], [7.789, 2.026, 10.316], [6.233, 7.219, 5.872], [6.572, 4.59, 5.812], [0.334, 4.105, 5.824], [1.168, 0.217, 19.029], [4.676, 5.477, 14.367], [2.811, 7.567, 23.962], [1.048, 2.634, 25.778], [4.56, 6.453, 24.249], [6.306, 5.047, 23.763], [1.101, 0.874, 22.114], [6.41, 0.204, 19.908], [8.064, -0.173, 25.714], [6.007, -0.475, 21.792], [4.556, 2.638, 25.776], [1.054, -0.175, 25.72], [4.554, 1.202, 24.251], [9.713, 8.784, 17.562], [1.06, 6.45, 24.256], [7.479, 1.899, 19.74], [8.052, 2.636, 25.773], [0.632, 3.734, 21.815], [4.388, 7.648, 19.324], [2.941, 4.849, 20.385], [4.648, 3.599, 22.154], [9.802, 3.786, 25.351], [5.166, 6.243, 17.05], [3.188, 7.309, 20.971], [2.798, -0.21, 23.766], [9.784, 0.215, 21.594], [7.175, 10.004, 17.226], [6.077, 4.813, 21.738], [2.802, 3.785, 25.351], [0.608, 8.5, 19.234], [6.304, 2.318, 23.956], [5.543, 9.376, 18.477], [4.552, 5.077, 25.717], [1.05, 1.2, 24.249], [4.566, 7.886, 25.777], [10.124, 5.353, 21.653], [7.246, 3.44, 20.819], [6.305, 3.787, 25.345], [8.06, 7.886, 25.775], [6.31, 7.57, 23.954], [3.223, 7.176, 17.721], [9.623, 9.175, 20.491], [9.803, 5.046, 23.77], [2.676, 3.641, 21.965], [1.142, 6.467, 22.117], [9.813, 9.038, 25.346], [9.813, 7.568, 23.962], [1.882, 8.766, 17.633], [8.762, 5.973, 13.697], [9.492, 1.533, 19.896], [1.065, 7.883, 25.783], [2.136, 10.049, 12.847], [2.914, 0.172, 21.237], [2.917, 0.044, 17.66], [8.055, 1.202, 24.245], [6.313, 9.035, 25.346], [7.208, 8.139, 18.898], [4.314, 8.982, 21.613], [6.307, -0.207, 23.763], [8.051, 5.079, 25.723], [8.06, 6.453, 24.25], [4.556, -0.173, 25.719], [2.801, 2.314, 23.966], [9.808, -0.207, 23.759], [2.796, 5.042, 23.767], [8.688, -0.046, 14.948], [7.928, 0.836, 22.035], [6.588, 5.952, 20.04], [0.723, 1.873, 14.208], [1.054, 5.075, 25.728], [2.811, 9.036, 25.351], [4.753, 3.325, 19.008], [9.802, 2.32, 23.957], [2.771, 6.94, 15.607], [2.953, 4.974, 17.745], [3.096, 3.649, 18.917], [7.258, 5.017, 15.636], [5.6, 5.016, 15.875], [2.3, 0.164, 15.587], [3.847, -0.162, 19.39], [6.6, 1.499, 15.204], [2.106, 0.951, 14.079], [4.26, 8.916, 17.07], [4.586, 0.941, 22.153], [3.423, 1.94, 13.84], [10.031, 8.268, 14.711], [10.094, 1.856, 17.159], [4.891, 0.827, 17.229], [3.052, 6.145, 12.426], [1.862, 8.925, 20.865], [7.672, 7.77, 15.83], [2.697, 5.794, 14.281], [8.462, 9.162, 16.348], [2.363, 2.117, 17.877], [1.869, 6.915, 19.296], [8.119, 5.978, 22.095], [0.7, 3.649, 18.984], [7.097, 2.222, 17.826], [10.926, 1.963, 18.616], [9.522, 6.588, 19.961], [7.791, 7.217, 20.294], [5.162, 3.286, 16.329], [4.591, 6.317, 22.105], [0.847, 6.261, 13.851], [7.244, 8.384, 21.548], [9.856, 7.182, 13.406]]}, "run_times": ["melt and quench of 2 cells with the learned potential PET-MAD, 64 runs (177 atoms): 2,484 to 8,202 s each on 4 vCPUs (AMD EPYC, Intel Xeon).", "r²SCAN relaxation, 128 runs (177 atoms): 149 to 1,150 s each on 16 vCPUs (AMD EPYC, Intel Xeon).", "HSE06 single point, 4 runs (177 atoms): 838 to 1,922 s each on 16 vCPUs (AMD EPYC, Intel Xeon)."]}